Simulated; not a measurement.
{"formula": "Li15Ge4", "space_group": "I-43d", "property": "electron–phonon coupling and superconductivity", "method": {"name": "Harmonic phonons and their coupling to the electrons by linear response in r²SCAN, without spin–orbit coupling, and then the isotropic Eliashberg equations, with an assumed μ* of 0.13, the conventional value (arXiv:cond-mat/9604124), which we take at the phonons' root mean square energy", "program": "dft", "known_error": "In our tests on 39 superconductors it gave 0.3 to 5.5 times the measured transition temperature, and typically 1.3 times, on 20 its λ was typically 1.5 times the value inferred from experiment, and a few metals that hardly superconduct, or don't, got transitions of up to 12 K."}, "notes": ["The mesh of phonons stands for a supercell 18 Å wide. The electrons' smearing of 0.4 eV, with which the phonons were calculated, can hide a weak charge-density wave. For the sums over the Fermi surface, the phonons and their coupling were interpolated onto a much denser mesh.", "Our own script gets the gap at 0 K, which is Δ and not 2Δ, from the isotropic transition by Mitrović's fit, the coherence length from that gap, and the penetration depth from λ and the plasma energy, as means over directions for a crystal without defects."], "caution": "Some of these results are doubtful; see the notes after them.", "values": {"electron_phonon_coupling_lambda": 0.45, "lambda_by_the_element_that_moves": {"Li": 0.33, "Ge": 0.12}, "three_lowest_branches_share_of_lambda_percent": 8, "most_strongly_coupled_share_of_the_zone_that_gives_half_of_lambda_percent": 43, "superconducting_temperature_K": 0.9, "superconducting_temperature_at_other_mu_star_K": {"0.10": 1.8, "0.16": 0.37}, "superconducting_temperature_anisotropic_K": 1.1, "superconducting_temperature_by_mcmillans_formula_K": 1.1, "superconducting_temperature_by_allen_and_dynes_formula_K": 1.1, "superconducting_gap_meV": 0.14, "gap_spread_percent": 14, "london_penetration_depth_nm": 140, "coherence_length_nm": 220, "sommerfeld_coefficient_with_phonon_enhancement_mJ_per_K2_per_mol_of_formula_units": 26, "states_of_both_spins_at_fermi_level_per_eV_per_atom": 0.4, "plasma_energy_eV": 1.7, "root_mean_square_fermi_speed_1e6_m_per_s": 0.21, "coupling_weighted_logarithmic_mean_phonon_energy_meV": 25, "coupling_weighted_root_mean_square_phonon_energy_meV": 33, "lambda_times_mean_square_phonon_energy_meV2": 500, "phonon_energy_below_which_half_of_lambda_lies_meV": 30, "highest_phonon_energy_meV": 56}, "structure": {"cell": {"a": 10.676}, "sites": [["Li", "12a", 0.375, 0, 0.25], ["Li", "48e", 0.0372, 0.376, 0.1526], ["Ge", "16c", 0.2082, 0.2082, 0.2082]], "relaxed_in": "r²SCAN", "starting_structure": "a calculated one from the Materials Project"}, "ground_state": {"method": "r²SCAN", "program": "dft", "energy_above_hull_meV_per_atom": 0, "magnetic_order": "none"}, "notes_on_the_results": {"notes": ["The density of states is averaged over much less than 0.1 eV, and a mean over that range differs from it.", "The anisotropic transition temperature is from equations that let the gap vary over the Fermi surface, and follow the density of states away from the Fermi level. At a quarter of that temperature, the middle 90% of the states at the Fermi level have gaps of 0.16 to 0.18 meV, a spread of 14% of their mean.", "With an eighth of the points on the mesh for the Fermi surface, λ comes out within 1%, and the transition within 0.1 K. The density of states on the mesh for the Fermi surface is 4% below the converged one, so λ is probably about as much too low. The figure that is given for the states at the Fermi level is the converged one, and not the mesh's. The phonons' own mesh wasn't refined.", "The Fermi level lies on a narrow peak, where the density of states is 39% above its mean over about 0.2 eV either way. The smeared phonons don't feel that peak, and scattering would wash it out, so λ may be too high."]}, "run_times": {"this_property": ["r²SCAN single point (38 atoms, 3×3×3 k-mesh): 18 s on 4 vCPUs (Intel Xeon).", "r²SCAN single point (38 atoms, 6×6×6 k-mesh): 19 s on 16 vCPUs (Intel Xeon).", "r²SCAN relaxation (38 atoms, 4×4×4 k-mesh, 2 steps): 21 s on 16 vCPUs (Intel Xeon).", "r²SCAN DFPT electron–phonon coupling with its ground state, Boltzmann resistivity and Eliashberg equations (38 atoms, 4×4×4 k-mesh, 2×2×2 q-mesh, 10×10×10 fine k- and q-mesh): 36 min on 60 vCPUs (Intel Xeon).", "Together these used 37 vCPU-hours."]}}